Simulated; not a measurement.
{"formula": "K2TeBr2Cl4", "space_group": "I4/m", "property": "orbital make-up of the electronic states", "method": {"name": "r²SCAN+rVV10, with Löwdin's projections of the states", "program": "our DFT code", "known_error": "In our tests on 61 crystals, our DFT code and VASP agreed within 0.05 eV on a centre and 1 point on a share nine times in ten, but another choice of orbitals often changes a share by 10 to 60% of itself, and typically moves a centre by 0.1 eV, or by 0.3 for an early metal's d and 0.7 for a metal's p."}, "notes": ["Our DFT code projects the states on free atoms' orbitals, made orthogonal by Löwdin's method, and our own script averages over energy, so counts and shares are approximate.", "A shell's centre is the mean energy of the middle 80% of its filled states, over all its element's atoms, and its marks are the means around their 10% and 90% points. Its count includes its share of the bonds, so a formally empty shell has one too.", "Energies are from the valence-band top, and states are counted down to −17 eV. A shell may have gaps between its marks, so its centre is a mean and needn't be a level. Weight in a distant band can pull a mark far out, and the centre too.", "The shares of the highest filled and the lowest empty state are means over any states that are degenerate with them. Those within 0.3 eV can differ, since a flatter band nearby can outweigh that state.", "The rest of the states lies in shells that aren't named, such as most elements' outer s, or in no orbital, as between the atoms. Most metals' empty p shells aren't projected on, so their neighbours' counts and shares take in part of that weight.", "These states are calculated without spin–orbit coupling, which would split Br 4p and Te 5p.", "The remaining notes are on the crystal's structure and ground state.", "The gap of a halide in r²SCAN+rVV10 is typically 25 to 35% too narrow, by our tests.", "With spin–orbit coupling a gap in r²SCAN+rVV10 is usually too narrow, so it needn't be nearer the real one than the gap without."], "values": {"filled_shells": {"K 3p": {"electrons_per_atom": 6.0, "centre_eV": -12.55, "lower_mark_eV": -12.6, "upper_mark_eV": -12.5}, "Te 5s": {"electrons_per_atom": 2.0, "centre_eV": -10.73, "lower_mark_eV": -15.8, "upper_mark_eV": -0.5}, "Te 5p": {"electrons_per_atom": 2.7, "centre_eV": null, "lower_mark_eV": null, "upper_mark_eV": -4.5}, "Br 4p": {"electrons_per_atom": 5.4, "centre_eV": -1.89, "lower_mark_eV": -3.9, "upper_mark_eV": -1.0}, "Cl 3p": {"electrons_per_atom": 5.5, "centre_eV": -2.26, "lower_mark_eV": -4.3, "upper_mark_eV": -1.2}}, "shares_within_0.3_eV_of_the_valence_band_top_percent": {"Cl 3p": 50, "Br 4p": 33, "Te 5s": 16, "the rest": 1}, "shares_within_0.3_eV_of_the_conduction_band_bottom_percent": {"Te 5p": 51, "Br 4p": 31, "Cl 3p": 10, "the rest": 7}, "shares_of_the_highest_filled_state_percent": {"Cl 3p": 44, "Br 4p": 39, "Te 5s": 17}, "shares_of_the_lowest_empty_state_percent": {"Te 5p": 53, "Br 4p": 23, "Cl 3p": 15, "the rest": 9}}, "structure": {"cell": {"a": 7.058, "c": 10.682}, "sites": [["K", "4d", 0, 0.5, 0.25], ["Te", "2a", 0, 0, 0], ["Br", "4e", 0, 0, 0.2542], ["Cl", "8h", 0.1863, 0.3088, 0]], "relaxed_in": "r²SCAN+rVV10", "starting_structure": "a calculated one, made by putting other elements into a structure from the Materials Project or the Crystallography Open Database and relaxing it with the learned potential PET-OMat"}, "ground_state": {"method": "r²SCAN+rVV10", "program": "our DFT code", "energy_above_hull_meV_per_atom": 4, "magnetic_order": "none"}, "notes_on_the_results": {"notes": ["Part of Te 5p lies far down, among the s bands, which pull its lower mark down to −14.3 eV, and can pull its centre too, which comes out at −5.72 eV, so neither is given as a value.", "The highest energy at which K 3p holds most of the states is −12.48 eV, and the next band begins 1.50 eV above that."]}, "run_times": {"this_property": ["Our DFT code, r²SCAN+rVV10 single point with density of states (9 atoms, 5×5×5 k-mesh, 11×11×11 k-mesh for the density of states): 21 s on 16 vCPUs (Intel Xeon)."]}}